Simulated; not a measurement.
{"formula": "Nb3Sb(PO4)6", "space_group": "Pc", "property": "Mössbauer parameters", "of": {"nucleus": "121Sb"}, "method": {"name": "r²SCAN", "program": "dft", "known_error": "In our tests its isomer shifts missed 16 measured ones by 0.5 mm/s on average, and its quadrupole couplings missed 83 measured ones of various elements, three of them Sb's, by 10% in the median."}, "notes": ["The parameters are for atoms at rest. Velocities are for the γ ray of 37.13 keV. The coupling is eQVzz, for the ground level's tabulated quadrupole moment Q of −543 mb (Stone, IAEA, INDC(NDS)-0833, 2021).", "The isomer shift is against InSb, from the density at the nucleus by a straight line that is fitted to the measured shifts of 16 sites. In our tests that line put InSb itself at +0.47 mm/s, and not at zero. How well it ranks similar crystals hasn't been tested.", "Spin–orbit coupling is left out, which can move the gradients at and beside Sb. In our tests it moved some heavy elements' by next to nothing, and Bi's in Bi₂Se₃ by over half.", "The remaining notes are on the crystal's structure and ground state.", "The gap in r²SCAN is typically 20 to 30% too narrow, by our tests."], "caution": "The crystal's structure or ground state is in some doubt; see the notes after the results.", "values": {"sites": {"Sb": {"isomer_shift_mm_per_s": -12.67, "quadrupole_coupling_mm_per_s": 1.56, "Vzz_1e21_V_per_m2": -3.56, "asymmetry": 0.53, "Vzz_axis": "at 19° to its shortest bond (to O)"}}}, "structure": {"cell": {"a": 8.658, "b": 8.936, "c": 14.926, "beta": 124.31}, "sites": [["Nb", "2a", 0, 0.2256, 0], ["Nb", "2a", 0.2252, 0.2089, 0.7304], ["Nb", "2a", 0.4997, 0.2787, 0.4984], ["Sb", "2a", 0.7313, 0.2773, 0.2354], ["P", "2a", 0.1272, 0.118, 0.4804], ["P", "2a", 0.3326, 0.363, 0.9717], ["P", "2a", 0.3773, 0.1402, 0.2588], ["P", "2a", 0.6195, 0.3426, 0.7623], ["P", "2a", 0.8225, 0.0017, 0.6031], ["P", "2a", 0.9066, 0.4877, 0.6142], ["O", "2a", -0.0212, 0.1182, 0.666], ["O", "2a", 0.0838, 0.3929, 0.6547], ["O", "2a", 0.1004, 0.0541, 0.9642], ["O", "2a", 0.1768, 0.3549, 0.9922], ["O", "2a", 0.2157, 0.1467, 0.6018], ["O", "2a", 0.1949, 0.1987, 0.1566], ["O", "2a", 0.2559, 0.282, 0.8628], ["O", "2a", 0.2751, 0.1656, 0.4587], ["O", "2a", 0.362, 0.4702, 0.4588], ["O", "2a", 0.3337, 0.0093, 0.7923], ["O", "2a", 0.4313, 0.2536, 0.3507], ["O", "2a", 0.47, 0.2852, 0.78], ["O", "2a", 0.512, 0.2908, 0.0597], ["O", "2a", 0.5302, 0.1232, 0.2404], ["O", "2a", 0.5652, 0.2941, 0.6489], ["O", "2a", 0.6374, 0.0882, 0.5367], ["O", "2a", 0.6343, 0.4921, 0.2774], ["O", "2a", 0.7313, 0.3872, 0.5439], ["O", "2a", 0.8023, 0.2578, 0.8469], ["O", "2a", 0.8299, 0.1011, 0.1849], ["O", "2a", 0.8483, 0.0819, 0.0218], ["O", "2a", 0.9101, 0.4419, 0.2063], ["O", "2a", 0.9016, 0.3942, 0.0362], ["O", "2a", 0.9475, 0.2012, 0.4116]], "relaxed_in": "r²SCAN", "starting_structure": "a calculated one from the Materials Project"}, "ground_state": {"method": "r²SCAN", "program": "dft", "energy_above_hull_meV_per_atom": 0, "magnetic_order": "none"}, "notes_on_the_results": {"notes": ["By Löwdin's projections, Sb's valence shell holds 1.90 s and 1.41 p electrons, of which the p orbital along the axis of Vzz holds 0.48 electrons, and the two across it 0.47 each on average. These counts move charge from anions to cations, so they compare only between sites with like neighbours, and to about 0.03 electron. In our tests an imbalance of under 0.2 electron followed the gradient poorly. In a few test crystals an s electron was worth about −19 mm/s of shift, and a p electron +1.", "The remaining notes are on the crystal's structure and ground state.", "The crystal's relaxation moved far from the starting structure."]}, "run_times": {"this_property": ["r²SCAN single point with electric field gradients (68 atoms, 48 k-points): 45 s on 16 vCPUs (AMD EPYC).", "r²SCAN single point (68 atoms, 48 k-points): 82 s on 16 vCPUs (AMD EPYC).", "Together these used 34 vCPU-minutes."]}}